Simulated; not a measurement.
{"formula": "C2H5KN3O3PS2", "space_group": "P-1", "property": "orbital make-up of the electronic states", "method": {"name": "r²SCAN+rVV10, with Löwdin's projections of the states", "program": "our DFT code", "known_error": "In our tests on 61 crystals, our DFT code and VASP agreed within 0.05 eV on a centre and 1 point on a share nine times in ten, but another choice of orbitals often changes a share by 10 to 60% of itself, and typically moves a centre by 0.1 eV, or by 0.3 for an early metal's d and 0.7 for a metal's p."}, "notes": ["Our DFT code projects the states on free atoms' orbitals, made orthogonal by Löwdin's method, and our own script averages over energy, so counts and shares are approximate.", "A shell's centre is the mean energy of the middle 80% of its filled states, over all its element's atoms, and its marks are the means around their 10% and 90% points. Its count includes its share of the bonds, so a formally empty shell has one too.", "Energies are from the valence-band top, and states are counted down to −12 eV, or −17 for K 3p. A shell may have gaps between its marks, so its centre is a mean and needn't be a level. Weight in a distant band can pull a mark far out, and the centre too.", "The shares of the highest filled and the lowest empty state are means over any states that are degenerate with them. Those within 0.3 eV can differ, since a flatter band nearby can outweigh that state.", "The rest of the states lies in shells that aren't named, such as most elements' outer s, or in no orbital, as between the atoms. Most metals' empty p shells aren't projected on, so their neighbours' counts and shares take in part of that weight.", "The remaining notes are on the crystal's structure and ground state.", "The gap in r²SCAN+rVV10 is typically 20 to 30% too narrow, by our tests."], "values": {"filled_shells": {"K 3p": {"electrons_per_atom": 6.0, "centre_eV": -12.03, "lower_mark_eV": -12.3, "upper_mark_eV": -11.9}, "C 2p": {"electrons_per_atom": 1.6, "centre_eV": -7.03, "lower_mark_eV": -10.3, "upper_mark_eV": -5.0}, "P 3p": {"electrons_per_atom": 1.9, "centre_eV": -6.23, "lower_mark_eV": -10.9, "upper_mark_eV": -2.1}, "O 2p": {"electrons_per_atom": 4.8, "centre_eV": -3.97, "lower_mark_eV": -7.6, "upper_mark_eV": -1.7}, "N 2p": {"electrons_per_atom": 3.9, "centre_eV": -5.8, "lower_mark_eV": -10.6, "upper_mark_eV": -1.7}, "H 1s": {"electrons_per_atom": 0.4, "centre_eV": -7.86, "lower_mark_eV": -10.6, "upper_mark_eV": -5.0}, "S 3p": {"electrons_per_atom": 4.6, "centre_eV": -1.35, "lower_mark_eV": -4.7, "upper_mark_eV": -0.1}}, "shares_within_0.3_eV_of_the_valence_band_top_percent": {"S 3p": 90, "N 2p": 4, "O 2p": 3, "H 1s": 1, "the rest": 2}, "shares_within_0.3_eV_of_the_conduction_band_bottom_percent": {"C 2p": 43, "O 2p": 21, "N 2p": 10, "P 3p": 9, "S 3p": 5, "the rest": 12}, "shares_of_the_highest_filled_state_percent": {"S 3p": 91, "N 2p": 5, "O 2p": 3, "the rest": 2}, "shares_of_the_lowest_empty_state_percent": {"C 2p": 40, "O 2p": 19, "N 2p": 12, "P 3p": 10, "S 3p": 5, "the rest": 15}}, "structure": {"cell": {"a": 6.591, "b": 6.744, "c": 10.273, "alpha": 89.79, "beta": 75.93, "gamma": 81.79}, "sites": [["K", "2i", 0.1599, 0.3774, 0.2155], ["C", "2i", 0.2089, 0.9686, 0.6238], ["C", "2i", 0.3056, 0.2896, 0.53], ["P", "2i", 0.4112, 0.1792, 0.761], ["O", "2i", 0.114, 0.8267, 0.6131], ["O", "2i", 0.2965, 0.4063, 0.4378], ["O", "2i", 0.4178, 0.6853, 0.8929], ["N", "2i", 0.1831, 0.1377, 0.5499], ["N", "2i", 0.3446, 0.9666, 0.7042], ["N", "2i", 0.4332, 0.3008, 0.614], ["H", "2i", 0.078, 0.1402, 0.4902], ["H", "2i", 0.3385, 0.5715, 0.9058], ["H", "2i", 0.3536, 0.8457, 0.7658], ["H", "2i", 0.3883, 0.7512, 0.9817], ["H", "2i", 0.4664, 0.5924, 0.4065], ["S", "2i", 0.1665, 0.3106, 0.9014], ["S", "2i", 0.3103, 0.8688, 0.1988]], "relaxed_in": "r²SCAN+rVV10", "starting_structure": "a calculated one from the Materials Project"}, "ground_state": {"method": "r²SCAN+rVV10", "program": "our DFT code", "energy_above_hull_meV_per_atom": 96, "magnetic_order": "none"}, "notes_on_the_results": {"notes": ["What a shell has below the lowest energy that is counted, as in the 2s bands of N, O and F, is left out, so its count can be short. That limit may run through a band here, so the marks and centres of C 2p, P 3p, N 2p and H 1s may depend on it.", "The highest energy at which K 3p holds most of the states is −11.84 eV, with no empty range between that and the next filled states."]}, "run_times": {"this_property": ["Our DFT code, r²SCAN+rVV10 single point with density of states (34 atoms, 48 k-points, 486-point k-mesh for the density of states): 75 s on 16 vCPUs (AMD EPYC)."]}}